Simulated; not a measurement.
{"formula": "CuAlO2", "space_group": "R-3m", "property": "pair of antisites", "of": {"defect": "Al and Cu on each other's sites", "charge": 0}, "method": {"name": "r²SCAN supercell, relaxed in a fixed cell", "program": "dft", "known_error": "It wasn't checked against measurement; in seven tests a larger cell changed it by up to 0.34 eV, and may change it by more where the two atoms aren't neighbours or leave their sites."}, "notes": ["Two nearby atoms of unlike elements, from among Al and Cu, were exchanged in a supercell of 100 atoms that repeats every 10.0 Å, and all atoms were relaxed in the fixed cell.", "Only the neutral defect was calculated, though in a crystal with a gap a charged one may cost less.", "The remaining notes are on the crystal's structure and ground state.", "r²SCAN puts Cu's and Ag's filled d levels too high, so such a compound's gap is typically 0.8 to 1.5 eV too narrow, and can close."], "values": {"energy_to_exchange_two_nearby_atoms_eV": 5.22}, "structure": {"cell": {"a": 2.845, "c": 16.943}, "sites": [["Cu", "3a", 0, 0, 0], ["Al", "3b", 0, 0, 0.5], ["O", "6c", 0, 0, 0.1098]], "relaxed_in": "r²SCAN", "starting_structure": "a calculated one from the Materials Project"}, "ground_state": {"method": "r²SCAN", "program": "dft", "energy_above_hull_meV_per_atom": 0, "magnetic_order": "none"}, "notes_on_the_results": {"notes": ["The pair is Al–Cu (3.27 Å), whose exchange takes 5.22 eV.", "The mean distance to the atoms that were nearest to each site goes from 1.90 to 2.06 Å with Cu on Al's site and from 1.86 to 1.79 Å with Al on Cu's site.", "The exchanged atoms' moments: Cu +0.7 μB, against +0.0 on its own site. Each is counted in a sphere whose size follows the atom's shortest bond, so part of a change can come from that. It has a moment of 2.00 μB. The crystal's gap in r²SCAN is 2.24 eV, and the swap leaves 1.0 electrons in it, about 0.9 eV above the valence band, and 1.0 empty states in it, about 1.2 eV above the valence band, and 1.0 empty states in it, about 1.5 eV above the valence band. Further empty levels lie down to about 0.1 eV under the conduction band, and further filled levels lie up to about 0.1 eV above the valence band.", "A learned potential (PET-OMat) gave DFT its first guess, and found no other low minimum by pushing the atoms around this pair, leaving aside any in which it goes back."]}, "run_times": {"this_property": ["The learned potential PET-OMat, relaxations of a supercell with an antisite pair (100 atoms, 1 defect position): 50 s on 16 vCPUs (Intel Xeon).", "r²SCAN relaxation in a fixed cell, 3 runs (100 atoms, 2×2×2 k-mesh): from 88 s (4 steps) to 17 min (spin-polarised, 9 steps) on 16 vCPUs, summing to 23 min.", "r²SCAN single point, 2 runs (100 atoms, spin-polarised): 1.8 min (2×2×2 k-mesh) and 3.8 min (3×3×3 k-mesh) on 16 vCPUs (AMD EPYC).", "r²SCAN single point, 2 runs (4 atoms): 2 s (200 k-points) and 2 s (675 k-points) on 4 vCPUs (Intel Xeon).", "Together these used 7.8 vCPU-hours.", "Its runs, timed or not, include those on the perfect crystal."]}}